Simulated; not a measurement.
{"property": "local vibrational modes of a defect", "host": "bulk 2H-WSe₂", "formula": "WSe2", "defect": "O on a site of Se paired with a vacancy of Se", "symbol": "O_Se–v_Se", "charge": "0", "space_group_of_the_host": "P6_3/mmc", "series": ["Local modes of O on a site of Se paired with another defect, in bulk 2H-WSe₂", "Local modes of O_Se–v_Se in bulk 2H-WSe₂, by charge", "Local modes of O_Se–v_Se(0) across hosts"], "method": "Every value is calculated by DFT, and not measured, in the plane-wave PAW program VASP 6.6.1, and is in the meta-GGA r²SCAN unless it's under another method's name. The cell has 72 sites, on the measured lattice (Schutte et al., Journal of Solid State Chemistry, 1987, doi:10.1016/0022-4596(87)90057-0), with one mean-value k-point, a cutoff of 500 eV and the PAW files O_GW_new, Se_GW and W_sv_GW. Each run began with a rough one in PBEsol. The form and spin that it starts from were the lowest at this charge in HSE06, in a search of many sites, shapes and spins in our DFT code, on an earlier build, in which this charge is stable for some Fermi levels. That leaves out states whose carrier spreads into the host's bands. Such a search misses a lower form in about 4% of cases. r²SCAN relaxed that start, and moved the light atom (O#1) by ±0.02 Å along three axes. The other force constants began as the perfect supercell's in r²SCAN, with guessed springs for new bonds. Those that a local mode needs were then calculated, by further moves along it, until at least 95% of it lay along calculated moves. That analysis is by our own code. To compare methods, the screened hybrid HSE06 and the GGAs PBEsol and RPBE were each set to relax the defect in that cell, and to move it there along the highest of those modes, up to three (only the highest of a degenerate set), allowing for a small change in their shape. All keep that one lattice. Each method's own would change its values. There is no dispersion term, spin–orbit coupling, temperature or zero-point expansion of the lattice.", "lab_check": "For modes of heavier atoms, r²SCAN passed a check against 45 measured lines in semiconductors, with none in an oxide. It found no mode for one. Its harmonic values of the rest were 2.0% off on average and 9% at worst, and its changes between defects in one host were 8% off, with the right sign in 269 of the 270 that were over 3%. HSE06 was about 2% off, and PBEsol and RPBE 3 to 4% too low. Over both H and heavier atoms, 45 isotope shifts were 4.6% off. Most of the measured lines were read in abstracts, reviews and tables, and no mode in a gap of the host's bands was among them.", "known_error": "In 95 defects in oxides, nitrides and other crystals with wide gaps, a cell of about twice this size changed local modes by 0.5% on average and 2.6% at most, but for one that relaxed otherwise. A 2×2×2 k-mesh changed those of about 120 defects by 0.2% on average and 3% at most. Harder PAW files at 950 eV changed 115 defects' modes by 0.5% on average and 7% at most. Moving every atom changed three defects' by at most 0.2%. A mode near a band's edge can count as local in one cell and not in another, and one can be missed if it's weakly localised, above all in a gap, or if it lies mostly on a displaced neighbour. Under 1,000 cm⁻¹ HSE06's values, which come from its forces, are now and then rough. ", "definitions": "A local mode here lies outside the perfect crystal's phonon bands (over 1% above their top, or in a gap and 2.5% clear of them), and has at least 30% of its kinetic energy on the light atoms and their neighbours. The defect's other atoms may have modes of their own, which are given apart, and only where they were calculated and lie over 2% above the bands. The point group is that of the atoms within about 3 Å of the defect, to 0.05 Å. Modes that it makes degenerate are given as one, at their mean, since the cell's shape and its k-points can split them, and can lower the point group too. Wavenumbers are harmonic unless they're called anharmonic, and are for each element's commonest isotope. Whether a mode shows in infrared absorption or Raman scattering isn't calculated. A light atom's force constants and own wavenumbers are with every other atom held, along its three principal axes, and aren't lines of a spectrum. Its quartiles are those of the wavenumbers among which its kinetic energy along that axis is shared once all atoms move. Inside the host's bands these are rough, since they rest mostly on the perfect crystal's force constants, and are no sharp lines. A small v is a vacancy.", "structure_in_r²SCAN": {"shape": "One O lies 0.49 Å from a 3-fold site of Se, with 3 W at 2.05 Å. A 3-fold site of Se is empty, 2.84 Å from the O.", "point_group": "C3v", "atoms_Å": {"O#1": "0.000 0.000 0.000", "W#2": "-1.453 -0.837 1.175", "W#3": "1.447 -0.841 1.181", "W#4": "-0.006 1.676 1.178"}, "largest_force_left_eV/Å": 0.006}, "electrons_in_r²SCAN": {"net_spin_μB": 0, "least_gap_within_one_spin_at_the_k_point_eV": 1.2, "energies_of_other_net_spins_above_it_unrelaxed_eV": {"2 μB": 1.1}}, "top_of_the_host's_phonon_bands_in_r²SCAN": "313 cm⁻¹, from the force constants of a perfect cell of 120 sites. Those lack the long-range field of the longest longitudinal optical waves, which may lie higher, or in a gap. Without that field a gap among the optical bands can also close, and a mode in it then isn't listed.", "local_modes": [{"r²SCAN_wavenumber_cm⁻¹": 570, "degeneracy": 1, "lies": "82% above the host's phonon bands", "shares_of_its_kinetic_energy": {"O#1": 0.93, "W#2": 0.02, "W#3": 0.02, "W#4": 0.02}, "moves_for_a_longest_of_1": {"O#1": "0.01 0.00 -1.00"}, "changes_of_bonds_with_those_moves": {"O#1–W#2": 0.62, "O#1–W#4": 0.62, "O#1–W#3": 0.62}, "direction_of_O#1's_move": "0° from the c axis", "isotopes_in_r²SCAN": [{"change": "¹⁸O in place of ¹⁶O at O#1", "wavenumber_cm⁻¹": 540, "shift_cm⁻¹": -30.2}], "by_method_cm⁻¹": {"r²SCAN": 570, "HSE06": 581, "PBEsol": 556, "RPBE": 549}, "methods'_range_as_%_of_their_mean": 5.7}, {"r²SCAN_wavenumber_cm⁻¹": 493, "degeneracy": 2, "split_in_this_cell_into_cm⁻¹": [494, 493], "lies": "58% above the host's phonon bands", "shares_of_its_kinetic_energy": {"O#1": 0.95}, "isotopes_in_r²SCAN": [{"change": "¹⁸O in place of ¹⁶O at O#1", "wavenumber_cm⁻¹": 466, "shift_cm⁻¹": -26.9}], "by_method_cm⁻¹": {"r²SCAN": 494, "HSE06": 505, "PBEsol": 487, "RPBE": 476}, "methods'_range_as_%_of_their_mean": 6.0}], "light_atoms_in_r²SCAN": [{"atom": "O#1", "neighbours_Å": {"W#2": 2.048, "W#4": 2.049, "W#3": 2.049}, "principal_axes": [{"axis": "-0.01 0.00 1.00", "force_constant_eV/Å²": 17.9, "own_wavenumber_cm⁻¹": 552, "quartiles_cm⁻¹": [570, 570, 570]}, {"axis": "0.80 -0.60 0.00", "force_constant_eV/Å²": 13.7, "own_wavenumber_cm⁻¹": 483, "quartiles_cm⁻¹": [490, 490, 490]}, {"axis": "0.60 0.80 0.01", "force_constant_eV/Å²": 13.7, "own_wavenumber_cm⁻¹": 482, "quartiles_cm⁻¹": [490, 490, 490]}]}], "bonds_by_method_Å": {"mean from O#1 to W#2, W#4 and W#3": {"r²SCAN": 2.048, "HSE06": 2.039, "PBEsol": 2.047, "RPBE": 2.068}}, "host_crystal": {"primitive_cell_Å": ["3.2820 0.0000 0.0000", "-1.6410 2.8423 0.0000", "0.0000 0.0000 12.9600"], "supercell_matrices": {"72 sites": [[-2, 2, 0], [-4, -2, 0], [1, 0, 1]]}}, "run_times": ["r²SCAN relaxation, force constants and local modes, in VASP, in the small cell (71 atoms): 1,945 s on 16 vCPUs (AMD EPYC).", "HSE06 relaxation and displacements, in VASP, in the small cell (71 atoms): 3,342 s on 32 vCPUs (AMD EPYC).", "PBEsol relaxation and displacements, in VASP, in the small cell (71 atoms): 539 s on 16 vCPUs (AMD EPYC).", "RPBE relaxation and displacements, in VASP, in the small cell (71 atoms): 784 s on 16 vCPUs (Intel Xeon).", "r²SCAN single point at another spin, in VASP, in the small cell (71 atoms): 207 s on 32 vCPUs (AMD EPYC)."]}